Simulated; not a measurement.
{"formula": "WTe2", "space_group": "Pmn2_1", "property": "dilute substitutional solute", "of": {"solute": "Ge"}, "method": {"name": "r²SCAN+rVV10 supercell, relaxed in a fixed cell and corrected for its strain", "program": "dft", "known_error": "In pure non-magnetic metals, plain r²SCAN missed 22 measured heats of solution by 0.13 eV on average and up to 0.5, 32 changes of volume by 0.6 Å³ and up to 3.8, with transition metals' the worst, and 18 bindings with a vacancy by 0.07 eV and up to 0.2, and all three heats at saturation were 0.3 to 0.7 eV too high; no compound was checked."}, "notes": ["One atom of Ge took the place of one of Te or W in a supercell of 48 atoms that repeats every 9.4 Å, and the atoms were relaxed in the fixed cell. Each of six unlike sites was calculated.", "No site between the atoms was calculated. Each relaxation kept its starting symmetry, so a lower form with less would have been missed. Zero-point motion and the entropy of vibrations are left out.", "An element's sites are numbered in the order in which the structure lists them.", "The values leave out spin–orbit coupling."], "caution": "Some of these results are doubtful; see the notes after them.", "structure": {"cell": {"a": 3.5, "b": 6.278, "c": 14.383}, "sites": [["W", "2a", 0, 0.0565, 0], ["W", "2a", 0, 0.5882, 0.4853], ["Te", "2a", 0, 0.1921, 0.3914], ["Te", "2a", 0, 0.3144, 0.8481], ["Te", "2a", 0, 0.6603, 0.0938], ["Te", "2a", 0, 0.8453, 0.6371]], "relaxed_in": "r²SCAN+rVV10", "starting_structure": "a calculated one from the Materials Project"}, "values": {"replaces": "Te", "site": ["Te", "2a", 0, 0.6603, 0.0938], "heat_of_solution_from_its_element_eV": 0.66, "chemical_potential_of_the_replaced_atom_for_that_heat_from_its_element_eV": -0.17, "heat_of_solution_at_saturation_eV": 0.66, "change_of_volume_Å3_per_solute_atom": 1.1}, "ground_state": {"method": "r²SCAN+rVV10", "program": "dft", "energy_above_hull_meV_per_atom": 0, "magnetic_order": "none"}, "notes_on_the_results": {"notes": ["Its heat of solution on Te3 is 0.66 eV, counted from Ge (space group Fd-3m). That is for the growth of the host that favours the solute most, with a chemical potential, counted from the element at 0 K, of −0.17 eV for Te, in equilibrium with elemental W. It would be 0.67 eV on Te1, 1.81 eV on Te2, 1.81 eV on Te4, 1.94 eV on W1 and 1.94 eV on W2, in the growth that favours each. So those differences aren't site preferences. In a growth in which the host is poorest in Te, the Ge prefers the site of Te3 to that of W2 by 1.62 eV. In a growth in which the host is poorest in W, the Ge prefers the site of Te3 to that of W2 by 1.10 eV. None of the compounds of Ge that were calculated would form first in that growth, so the heat at saturation is the same. The higher that is, the less dissolves.", "Relaxing moves the nearest atoms: 3 W by 0.04 Å outwards on average. By the cell's stress and the host's bulk modulus, each atom of Ge would swell the crystal by 1.1 Å³, or 4% of a mean atom's volume. No moment was put on the solute.", "Only the neutral solute was calculated. The host's bands only touch or overlap slightly, so the real crystal may have a gap, and a charged solute may then cost less.", "The remaining notes are on the crystal's structure and ground state.", "The ground state's bands, in r²SCAN+rVV10, touch or overlap only slightly, and that functional can close a real gap."]}, "run_times": {"this_property": ["Choice of a supercell: 2 s on 16 vCPUs (AMD EPYC).", "r²SCAN+rVV10 single point, 19 runs: from 22 s (12 atoms, 432 k-points) to 2.6 min (48 atoms, 108 k-points) on 16 vCPUs (AMD EPYC), summing to 31 min.", "r²SCAN+rVV10 relaxation in a fixed cell, 12 runs (48 atoms, 16 k-points): from 40 s (5 steps) to 75 s (8 steps) on 16 vCPUs (AMD EPYC), summing to 12 min.", "Together these used 11 vCPU-hours.", "Its runs, timed or not, include those on the perfect crystal, but not any shared ones behind its elements' energies and its competing phases."]}}